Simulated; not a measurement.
{"formula": "La2IrPdP2O2", "space_group": "P-4m2", "property": "Bader charges", "method": {"name": "r²SCAN, with Bader's analysis of the density", "program": "our DFT code", "known_error": "In our tests on over 100 crystals, our DFT code's and VASP's mean charges of an element differed by 0.01 e in the median, and by about 0.3 e at most, in perchlorates, where our DFT code's match a calculation with all the electrons."}, "notes": ["A Bader charge is not an oxidation state: in a salt it's usually smaller, and in an alloy it also counts how the atoms share the space.", "Our own script averages the atoms' charges, and gives any maximum of the density on a bond between two like atoms of a non-metal or metalloid to those atoms.", "Electrons between the atoms, as in an electride, count as an atom's unless the density has a maximum there.", "The values leave out spin–orbit coupling."], "structure": {"cell": {"a": 4.117, "c": 8.403}, "sites": [["La", "2g", 0, 0.5, 0.3572], ["Ir", "1a", 0, 0, 0], ["Pd", "1b", 0.5, 0.5, 0], ["P", "2g", 0, 0.5, 0.8583], ["O", "1c", 0.5, 0.5, 0.5], ["O", "1d", 0, 0, 0.5]], "relaxed_in": "r²SCAN", "starting_structure": "a calculated one from the Open Quantum Materials Database"}, "values": {"mean_charges_e": {"La": 2.01, "Ir": -0.44, "Pd": -0.15, "P": -0.37, "O": -1.35}, "mean_basin_volumes_Å3": {"La": 19.4, "Ir": 20.2, "Pd": 16.9, "P": 19.7, "O": 13.5}}, "ground_state": {"method": "r²SCAN", "program": "our DFT code", "energy_above_hull_meV_per_atom": 46, "magnetic_order": "none"}, "run_times": {"this_property": ["Our DFT code, r²SCAN single point with Bader charges (8 atoms, 576 k-points): 26 s on 4 vCPUs (AMD EPYC)."]}}